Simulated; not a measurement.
{"formula": "YSc2MgCu4", "space_group": "R-3m", "property": "plasma frequency and Fermi velocity", "method": {"name": "r²SCAN", "program": "The DFT code and BoltzTraP2 26.3.1", "known_error": "In our tests on 28 metals, its plasma frequencies missed the measured ones by 13% in the median and were mostly too high, most of all in the magnets Fe and FeSn, at 1.7 and 2.6 times the measured."}, "notes": ["BoltzTraP2 interpolated the bands from 1248 irreducible k-points. The sums over the Fermi surface are at 300 K, without spin–orbit coupling. The plasma frequency is Drude's, unscreened. All electrons are taken to have one mean free path λ, which isn't calculated. Correlations that make electrons heavier are left out."], "values": {"plasma_frequency_eV": 3.72, "rms_fermi_velocity_1e5_m_per_s": 3.94, "resistivity_times_mean_free_path_1e-16_ohm_m2": 15.5, "lowest_plasma_frequency_eV": 3.62, "highest_plasma_frequency_eV": 3.92, "resistivity_times_mean_free_path_along_best_axis_1e-16_ohm_m2": 14.3, "resistivity_times_mean_free_path_along_worst_axis_1e-16_ohm_m2": 16.2}, "structure": {"cell": {"a": 4.552, "c": 23.574}, "sites": [["Y", "3a", 0, 0, 0], ["Sc", "6c", 0, 0, 0.2428], ["Mg", "3b", 0, 0, 0.5], ["Cu", "6c", 0, 0, 0.1233], ["Cu", "6c", 0, 0, 0.3889]], "relaxed_in": "r²SCAN", "starting_structure": "a calculated one from the Alexandria database"}, "ground_state": {"method": "r²SCAN", "program": "dft", "energy_above_hull_meV_per_atom": 52, "magnetic_order": "none"}, "notes_on_the_results": {"notes": ["The plasma frequency is 3.62 eV in the ab plane and 3.92 along c, with a root mean square of 3.72. On their own k-mesh, these sums have 0.60 states per eV and atom at the Fermi level.", "The resistivity times λ is 16.2 × 10⁻¹⁶ Ω m² in the ab plane and 14.3 along c, with a harmonic mean of 15.5."]}, "run_times": {"this_property": ["r²SCAN single point with band energies (8 atoms, 392 k-points, bands at 58 k-points): 15 s on 4 vCPUs (AMD EPYC).", "r²SCAN single point with band energies, 6 runs (8 atoms, 392 k-points): from 10 s (bands at 169 k-points) to 23 s (bands at 1,248 k-points) on 16 vCPUs (AMD EPYC), summing to 91 s.", "BoltzTraP2, band interpolation and Boltzmann transport, 4 runs (8 atoms, 5 bands): from 4 s (396 irreducible k-points) to 12 s (1,248 irreducible k-points) on 4 vCPUs (AMD EPYC), summing to 26 s.", "Together these used 27 vCPU-minutes."]}}